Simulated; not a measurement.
{"formula": "Ba2IrAu", "space_group": "P2_1/m", "property": "Mössbauer parameters", "of": {"nucleus": "197Au"}, "method": {"name": "r²SCAN", "program": "dft", "known_error": "Those of linear gold(I) were 11 to 38% too small, and those of square-planar gold(III) up to 1.9 mm/s off, most of all where the measured one is near zero."}, "notes": ["Spin–orbit coupling is left out, which can move the gradients at and beside Ir and Au. In our tests it moved some heavy elements' by next to nothing, and Bi's in Bi₂Se₃ by over half.", "The line was fitted to shifts from −1.47 to +2.45 mm/s, so one outside that range may be further off."], "values": {"sites": {"Au": {"isomer_shift_mm_per_s": null, "quadrupole_splitting_mm_per_s": 1.69, "Vzz_1e21_V_per_m2": 15.7, "asymmetry": 0.34, "Vzz_axis": "at 89° to its shortest bond (to Au)"}}}, "structure": {"cell": {"a": 6.341, "b": 4.643, "c": 8.856, "beta": 92.25}, "sites": [["Ba", "2e", 0.1173, 0.25, 0.1738], ["Ba", "2e", 0.3831, 0.25, 0.6849], ["Ir", "2e", 0.5556, 0.25, 0.0178], ["Au", "2e", 0.8741, 0.25, 0.5424]], "relaxed_in": "r²SCAN", "starting_structure": "a calculated one from the Open Quantum Materials Database"}, "ground_state": {"method": "r²SCAN", "program": "dft", "energy_above_hull_meV_per_atom": 37, "magnetic_order": "none"}, "notes_on_the_results": {"notes": ["The parameters are for atoms at rest. Velocities are for the γ ray of 77.3 keV. The splitting has the sign of eQVzz, for the ground level's tabulated quadrupole moment Q of +547 mb (Stone, IAEA, INDC(NDS)-0833, 2021).", "At Au the isomer shift comes out as +6.96 mm/s.", "By Löwdin's projections in the DFT code, Au's d orbitals hold 9.73 electrons, and dxy + dx²−y² − (dxz + dyz)/2 − dz² is 0.00, with z along the axis of Vzz. These counts move charge from anions to cations, so they compare only between sites with like neighbours, and to about 0.03 electron. A positive imbalance makes Vzz more positive, but uneven p orbitals, which aren't counted, often outweigh it.", "The isomer shift is against a source in Pt, from the density at the nucleus by a straight line that is fitted to the measured shifts of 12 sites. It misses those by nearly a fifth of their range, so the shift isn't given as a value."]}, "run_times": {"this_property": ["r²SCAN single point with electric field gradients (8 atoms, 1,540 k-points): 60 s on 16 vCPUs (Intel Xeon).", "r²SCAN single point with electric field gradients on a coarser k-mesh as a check (8 atoms, 672 k-points): 2.3 min on 4 vCPUs (Intel Xeon).", "r²SCAN single point (8 atoms, 336 k-points): 15 s on 16 vCPUs (AMD EPYC).", "Together these used 29 vCPU-minutes."]}}